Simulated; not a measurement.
{"formula": "HfZrO4", "space_group": "P-4m2", "property": "barrier to an ion's migration", "of": {"ion": "O", "charge": -2, "mechanism": "vacancy", "path": "the easiest"}, "method": {"name": "r²SCAN in a supercell, on paths from nudged elastic bands in the learned potential PET-MAD", "program": "The DFT code, with UPET 0.3.1 and ASE 3.30 for the paths", "known_error": "For doubly charged ions in crystals without moments we have compared only four barriers with measurements, which plain r²SCAN missed by 0.1 to 0.3 eV, three of them too low."}, "notes": ["The barrier is the least energy, above the lowest form of one isolated vacancy, at which the hops that were found join into an endless path. The energy to make the vacancy, its binding to other defects, and zero-point motion are left out.", "The supercell has 48 atoms and repeats every 8.9 Å, with the crystal's lattice held. The vacancy is made by removing O²⁻, against a uniform background charge, so no polaron goes with it.", "The potential's own figures and the size corrections come from structures that the learned potential PET-MAD relaxed and DFT didn't. The potential was trained on r²SCAN, and has no notion of charge.", "Each energy has its own size correction, for the strain between the defect and its periodic copies, which the potential finds in a cell of 288 atoms. By a sum over point charges, the charge's interaction with its copies makes the barrier too high by about 0.7 eV divided by the static permittivity, which wasn't calculated.", "An element's sites are numbered in the order in which the structure lists them.", "The search follows a limited number of forms and hops, and can miss a lower path.", "Fixed settings of the search for hops, unless a run says otherwise: BFGS relaxes the defect's forms to 0.015 eV/Å or for 150 steps, whichever comes first. Each hop is first relaxed halfway along, in up to 5 of the roomiest ways past the atoms in between. Only hops that may bear on a barrier, and a few more, get a band, by one of those ways. Another way gets one only if its middle lies below that band's top, so a lower way can be missed. A band starts with 5 to 9 images between its ends, and has springs of 1 eV/Å² and the improved tangent. FIRE moves it to 0.3 eV/Å or for 25 steps, and then, with its top image climbing and looser limits for the others, to 0.04 eV/Å or for 80 steps. A band that passes a resting place is split there. A top image that hasn't settled is then moved on its own, by BFGS. A hop is given up if its ends relax to other places, if over 0.12 eV/Å is left on its top image, or if an atom jumps over 2.2 Å between images. In a larger cell BFGS relaxes each form and saddle to 0.01 eV/Å or for 110 steps, with a saddle kept from moving along its unstable mode, or along its band if none is found. It counts as lost there if its fastest atom's distance to one of its 4 nearest neighbours changes by over 0.3 Å. Any band still running 120 minutes into the search is stopped, and so is any relaxation at 180 minutes.", "Fixed settings of the denser bands in PET-MAD: up to 12 hops that still have no saddle, and may decide the easiest path or the barrier that was asked for, get such bands from two starts, and keep the lower. Those have 7 to 35 images between their ends, whatever number the run has set, and springs of 5 eV/Å². FIRE moves them whole for up to 250 steps, and only then do their top images climb, by BFGS. They are given up 220 minutes into the search, and in this potential the search's other two limits on time are 180 minutes longer than usual.", "Fixed settings of DFT's correction of a hop: it takes up to 10 quasi-Newton steps, which start from the potential's force constants and move no atom over 0.2 Å. They end once the next is predicted to change the energy by under 0.02 eV, or 0.06 after the last that is allowed, and that change is added. A saddle whose first forces reach 0.15 eV/Å (rms) is also tested by a step off it, if any step is left.", "The values leave out spin–orbit coupling.", "The remaining notes are on the crystal's structure and ground state.", "The gap in r²SCAN is typically 20 to 30% too narrow, by our tests."], "structure": {"cell": {"a": 3.589, "c": 5.215}, "sites": [["Hf", "1a", 0, 0, 0], ["Zr", "1c", 0.5, 0.5, 0.5], ["O", "2g", 0, 0.5, 0.1951], ["O", "2g", 0, 0.5, 0.6979]], "relaxed_in": "r²SCAN", "starting_structure": "an ordered model of a disordered alloy, made by putting other elements into a structure from the Materials Project or the Crystallography Open Database and relaxing it with the learned potential PET-OMat"}, "values": {"barrier_eV": 0.4, "path_crosses_the_crystal": "in the ab plane", "hops_calculated_in_DFT": [{"between": "O1 and O2", "length_Å": 2.6, "saddle_above_the_lowest_form_eV": 0.4}], "energy_above_the_lowest_form_eV": {"O1": 0.0, "O2": 0.03}, "neighbours_of_the_moving_ion": {"at_the_limiting_saddle": "1 Hf at 1.98 Å and 1 Zr at 1.98 Å", "nearest_other_atom_there": "O at 2.70 Å", "nearest_Hf_there_had_they_not_moved": "1.83 Å", "nearest_Hf_when_it_is_on_its_lattice_site": "2 at 2.39 Å"}, "size_correction_in_the_barrier_eV": -0.04, "by_the_learned_potential_alone": {"barrier_eV": 0.42, "energies_along_the_limiting_hop_without_size_correction_eV": [0.0, 0.14, 0.36, 0.45, 0.33, 0.12, 0.01], "limiting_hop_bows_by_Å": 0.2}}, "ground_state": {"method": "r²SCAN", "program": "dft", "energy_above_hull_meV_per_atom": 38, "magnetic_order": "none"}, "notes_on_the_results": {"notes": ["As the potential relaxes it, without DFT, the vacancy is lowest at O1. It is 0.02 eV higher at O2.", "On the potential's vacancy and saddle, r²SCAN found forces of 0.15 eV/Å (rms). Relaxing them in r²SCAN moved atoms by up to 0.15 Å. That took 1 step for the vacancy and 1 step for the saddle.", "Of 9 candidate hops, the potential has a finished band for 8. With no correction for the cell's size, it has the limiting hop's top at 0.45 eV. The lowest hops that this calculation left to the potential are one from O1 to O2, of 2.59 Å along c, with its top at 0.60 eV; one from O1 to O2, of 2.62 Å along c, at 0.68 eV; one from O1 to O1, of 3.59 Å along a, at 1.03 eV. Those with no finished band include one from O2 to O2, of 3.59 Å along a, whose roughly relaxed middle lies at 1.13 eV.", "Joining hops into one network in all three directions takes 0.80 eV without a size correction, by a calculation that rests partly on structures which only the potential relaxed.", "In the supercell the potential has 0.45 eV for the saddle that limits its own easiest path, and on the same structures, with no atom moved, a second potential, PET-OMat, has 0.41 eV."]}, "run_times": {"this_property": ["The learned potential PET-MAD, relaxations and nudged elastic bands for a vacancy's hops, then single points of the smaller cell in PET-OMat (47 atoms, at least 8 paths, minima and saddles relaxed again with 287 atoms): 13 min on 16 vCPUs (Intel Xeon).", "The learned potential PET-MAD, finite-difference Hessian to precondition DFT's steps, 3 runs (47 atoms): 38 to 43 s each on 4 vCPUs (Intel Xeon), summing to 2.0 min.", "r²SCAN single point, 7 runs (47 atoms, 1 k-point, charged cell): 9 to 13 s each on 4 vCPUs (AMD EPYC), summing to 79 s.", "Together these used 3.8 vCPU-hours."]}}